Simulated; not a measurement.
{"formula": "Sc2MgIn3", "space_group": "Cmmm", "property": "optical response and colour of a metal", "method": {"name": "r²SCAN", "program": "dft", "known_error": "In our tests on 21 metals, its reflectance near 633 nm missed the measured one by 4 percentage points in the median, but by 19 to 28 in copper, TiN and AuAl₂, and in an earlier test by 38 in VN."}, "notes": ["The spectrum is that of independent particles, without local fields or spin–orbit coupling. The free electrons' damping isn't calculated, but taken as 0.1 eV. The transitions between bands are smeared by 0.1 eV, and their lifetimes, which would smooth peaks and dips, are left out.", "A reflectance is a flat surface's at normal incidence, and the colour is that of its mirror reflection in daylight. They and ε are means over polarisations. The film is free-standing and has that mean ε, and the sunlight is AM1.5G. The sphere is far smaller than the wavelength, and a value for a range is a mean over photon energy. The dip is the lowest clear local minimum from 390 to 750 nm, and its place is only rough.", "The lowest plasmon is taken as the first energy at which ε₁ rises through zero with an ε₂ under 2, or under 5 if that zero is sharp. The strongest peak of energy loss can lie far higher. Over 8 eV ε₁ often grazes zero, so the plasmon can be many eV wide, and another zero could have counted. Its energy hasn't been tested against measurement."], "values": {"unscreened_plasma_energy_of_free_electrons_eV": 3.82, "least_unscreened_plasma_energy_over_polarisations_eV": 2.72, "polarisation_of_plasmon_and_onset": "along a", "lowest_plasmon_eV": 12.51, "interband_onset_eV": null, "reflectance_percent": {"450 nm": 56, "550 nm": 58, "633 nm": 54, "650 nm": 54}, "permittivity_at_633_nm": {"ε1": 2.4, "ε2": 24}, "dip_in_reflectance": {"wavelength_nm": 700, "reflectance_percent": 53}, "interband_ε2": {"0.5 eV": 61, "0.75 eV": 51, "1 eV": 30, "1.25 eV": 26, "1.5 eV": 24, "2 eV": 24, "3 eV": 14, "5 eV": 8.8}, "colour_CIELAB": {"L*": 80, "a*": -2, "b*": 2, "C*": 3}, "sunlight_absorbed_by_an_opaque_piece_percent": 41, "daylight_through_a_10_nm_film_percent": 19, "width_of_hyperbolic_range_eV": 0.0, "absorption_of_a_small_sphere_in_water_um2_per_um3": {"400 to 700 nm": 15, "700 to 1350 nm": 5.8}, "mean_interband_ε2_from_800_to_2500_nm": 37}, "structure": {"cell": {"a": 4.312, "b": 13.918, "c": 4.442}, "sites": [["Sc", "4i", 0, 0.34, 0], ["Mg", "2c", 0.5, 0, 0.5], ["In", "2a", 0, 0, 0], ["In", "4j", 0, 0.1696, 0.5]], "relaxed_in": "r²SCAN", "starting_structure": "a calculated one from the Alexandria database"}, "ground_state": {"method": "r²SCAN", "program": "dft", "energy_above_hull_meV_per_atom": 39, "magnetic_order": "none"}, "notes_on_the_results": {"notes": ["The free electrons' plasma energy is 3.82 eV (4.7 along a, 2.7 along b and 3.8 along c). The plasmon is given for light polarised along a, where the crystal conducts best. That polarisation's ε₁ first rises through zero at 1.78 eV, but with an ε₂ of 16 that is too damped to count as a plasmon. The lowest zero that is sharp, or has little loss, is the plasmon at 12.51 eV.", "For light polarised along a, the ε₂ of the transitions between bands is already over 1 at 0.3 eV, the lowest energy that is looked at, so no onset is given. A clear window, in which it stays under 1 just above the plasmon, is looked for only where the plasmon lies under 5 eV.", "At 633 nm, depending on the polarisation, it reflects 49% along a, 59% along b and 55% along c, a contrast of 10 points.", "The absorption of a small sphere of it in water has no strong, clear peak between 0.5 and 5 eV, but rises to 54 μm² per μm³ by 5 eV. The sphere's plasmon needs ε₁ near −3.5 and a small ε₂.", "From 1.10 eV to 1.77 eV, ε₁ is negative for one polarisation and positive for another, and that is the widest of several such stretches. But to count as hyperbolic it has to be larger in size than ε₂ in both, and no such range is 0.05 eV wide. Within that stretch it comes nearest at 1.24 eV, where ε is −10 + 24i along a, 7.0 + 36i along b and −0.15 + 20i along c."]}, "run_times": {"this_property": ["r²SCAN single point with independent-particle optics (6 atoms, 480 k-points, 240-point k-mesh for the optics, 86 bands, k·p interpolation between the k-points): 77 s on 4 vCPUs (AMD EPYC)."]}}